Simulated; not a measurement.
{"step": "CH3CH2OH* → CH3CH2O* + H*", "covered_by": "Cl*, 10 in the cell, or 8.9 a nm²", "face": "Mo(110)", "about": "Part of a network of reactions for the thermal atomic layer deposition of Mo on itself. The slab was cut from the crystal at rev-vdW-DF2's lattice (a = 3.149 Å), and is 6.7 Å thick, with its lowest 50% of atoms held. In rev-vdW-DF2's tests of this slab with Cl, CO and an adatom, a finer k-mesh than the energies' moved an energy of adsorption by up to 0.03 eV (1.5%), a wider cell (where the site was the same) by 0.02 eV (0.8%), and more held layers by 0.02 eV (0.9%), where the percentages are of those energies' mean size. ", "method": "Plane-wave PAW DFT in our DFT code. rev-vdW-DF2 made the structures and vibrations, from starts that learned potentials proposed, and r²SCAN+rVV10, optB88-vdW and RPBE are single points on those structures. optB88-vdW is close kin to rev-vdW-DF2, so their agreement shows little. RPBE has no dispersion, so it binds large fragments too weakly, to the slab and to each other. A star marks what is adsorbed. Energies are electronic, with no zero-point energy unless they say so. PET-MAD ran with D3 dispersion. The slab is Mo64, with its lowest 32 atoms held, in a cell of 1.12 nm² by 25 Å, with a dipole correction. Its k-mesh is 2×2 shifted for structures and 3×3 for energies, which are extrapolated from a Gaussian smearing of 0.2 eV. Each energy had a search for lower electronic states. rev-vdW-DF2's also tested for a magnet, and the other methods have spin only where it found one. In a bond or a structure the slab's atoms are marked (s) and the layer's (l), and z is from the slab's highest atom under the layer alone. Atoms count as bonded within 1.22 times the sum of their covalent radii plus 0.1 Å, and hollows of different stacking aren't told apart. Wavenumbers are with the slab held still, so by the reduced mass the stretch of a bond to one of its atoms is too low, by up to about half where that atom is much the lighter. The layer is held still too, so the stretch of a heavy atom's bond to one of its light atoms can be several times too low. The layer's copies are spectators, and whatever the equation names is added to them. Every structure has that same count, which stay whole on the slab but are arranged anew, and its energy is taken against the layer alone, as its own search arranged it, which needn't be the lowest way. What is added can squeeze the spectators into the rest of a small cell, which can cost more than on a wide face at this coverage. Only a metal atom that is added, bare or in a complex, may bond to spectators, and not if one of its ligands is their like. Any other bond to one counts as another species, and so as another step. Whether such a layer would form, or last at a process's temperature, isn't tested here. Each reactant and product is at its lowest found, in a cell of its own with the whole layer.", "the_layer_alone_in_rev-vdW-DF2": {"copies_by_their_bonds": {"Cl to 3 Mo": 10}}, "search": "The learned potential PET-MAD began 18 scans and 40 guesses with the bonds half made, tried tops in 112 further arrangements of the spectators, and refined the lowest. DFT tried 3 of its lowest paths, and a lower one may exist. Moves between sites, of the spectators too, are taken to be faster than the step.", "known_errors": ["Against 15 barriers of small molecules on Ru, Rh, Ir and NiAl, derived from measurements (three are those of functionals that match molecular beams, one of them RPBE), the mean absolute error was 0.41 eV (46% of the mean size) in rev-vdW-DF2, 0.50 (55%) in r²SCAN+rVV10, 0.35 (39%) in optB88-vdW and 0.16 (18%) in RPBE. On average rev-vdW-DF2 put the 7 from the gas 0.56 eV (77%) too low, the 5 splittings on the surface 0.29 eV (31%) too low and the 3 recombinations 0.28 eV (22%) too high. In rev-vdW-DF2, 29 differences between them of over 0.2 eV (0.87 on average) were 58% off, and 86% had the right sign. So rev-vdW-DF2 missed our pass mark (0.2 eV and 25%, with differences under 50% off and 85% right in sign). RPBE met it. Trends between faces are barely tested. No measured case had a halogen, a precursor or a large ligand, or was on Mo or a silicide.", "That check is of clean faces. Among spectators only two values were checked, water's binding among O on Ru and CO's barrier to burning among O on Rh (with 0.44 of a layer, against the measured 0.5), and the mean absolute error was 0.18 eV (20% of the mean size) in rev-vdW-DF2, 0.33 (37%) in r²SCAN+rVV10, 0.18 (21%) in optB88-vdW and 0.27 (30%) in RPBE. These are too few for a pass.", "A lower arrangement may exist. A fragment that is no step's reactant has seldom had such a start.", "Of 161 random states and tops on covered faces, a search twice as long from another seed found one lower by over 0.1 eV for 29 (18%), by 1.12 eV at most, and only a higher one for 25. It found one for 1 of the 2 that had none.", "In 14 random cases with no spin in the narrower cells, VASP's r²SCAN+rVV10 gave the saddles' heights over their two ends within 0.008 eV of this program's on average (1.0% of their mean size), and 0.04 eV at worst."], "outcome": "The top is a saddle that was converged on DFT's forces, with a negative curvature along its mode. DFT relaxations from its two sides gave the structures before and after it. Those could stop at 0.05 eV/Å, so either may be a shelf and no true minimum.", "top_above_the_reactants_eV": {"covered": {"rev-vdW-DF2": 0.76, "r²SCAN+rVV10": 0.65, "optB88-vdW": 0.83, "RPBE": 1.71, "range": "1.06 eV, 107% of their mean size (0.18 eV without RPBE)"}, "clean": {"rev-vdW-DF2": 0.24, "r²SCAN+rVV10": 0.26, "optB88-vdW": 0.26, "RPBE": 0.29}}, "top_above_the_free_molecule_eV": {"covered": {"rev-vdW-DF2": 0.5, "r²SCAN+rVV10": 0.33, "optB88-vdW": 0.49, "RPBE": 1.9, "range": "1.57 eV, 195% of their mean size (0.17 eV without RPBE)", "signs": "agree"}, "clean": {"rev-vdW-DF2": -0.69, "r²SCAN+rVV10": -0.82, "optB88-vdW": -0.7, "RPBE": 0.15}}, "top_above_the_products_eV": {"covered": {"rev-vdW-DF2": 1.35, "r²SCAN+rVV10": 1.51, "optB88-vdW": 1.35, "RPBE": 1.03, "range": "0.48 eV, 37% of their mean size (0.16 eV without RPBE)"}, "clean": {"rev-vdW-DF2": 1.84, "r²SCAN+rVV10": 1.98, "optB88-vdW": 1.89, "RPBE": 1.69}}, "reaction_energy_eV": {"covered": {"rev-vdW-DF2": -0.59, "r²SCAN+rVV10": -0.86, "optB88-vdW": -0.51, "RPBE": 0.68, "range": "1.54 eV, 233% of their mean size (0.35 eV without RPBE)", "signs": "differ, but only by RPBE's"}, "clean": {"rev-vdW-DF2": -1.61, "r²SCAN+rVV10": -1.72, "optB88-vdW": -1.63, "RPBE": -1.41}}, "rise_of_the_top_from_the_clean_face_eV": {"rev-vdW-DF2": 1.19, "r²SCAN+rVV10": 1.16, "optB88-vdW": 1.19, "RPBE": 1.75, "range": "0.59 eV, 45% of their mean size (0.03 eV without RPBE)", "signs": "agree"}, "rates": {"about": "By transition-state theory, at kT/h over the highest in free energy of the top and the two sides, with no tunnelling, diffusion or count of equivalent paths. Where two fragments meet, a constant is per site, and is to be multiplied by both coverages. The adsorbate's atoms vibrate harmonically on a rigid slab, with imaginary modes and those under 50 cm⁻¹ raised to that, which understates the entropy of what is loosely bound. They leave out the layer's own vibrations and the entropy of its arrangements.", "°C": [200, 300, 400], "forward": {"rev-vdW-DF2_zero_point_change_to_the_top_eV": -0.15, "rev-vdW-DF2_prefactor_over_the_top_at_300_°C_per_s": "4.7e+10", "log10_rate_constant_per_s": {"rev-vdW-DF2": [4.2, 5.3, 6.1], "r²SCAN+rVV10": [5.3, 6.2, 6.9], "optB88-vdW": [3.4, 4.6, 5.5], "RPBE": [-6.0, -3.1, -1.1], "range": [11.3, 9.3, 8.0], "range_without_RPBE": [1.9, 1.6, 1.4]}}, "backward": {"rev-vdW-DF2_zero_point_change_to_the_top_eV": -0.09, "rev-vdW-DF2_prefactor_over_the_top_at_300_°C_per_s": "3.7e+13", "log10_rate_constant_per_s": {"rev-vdW-DF2": [0.0, 2.5, 4.2], "r²SCAN+rVV10": [-1.7, 1.0, 3.0], "optB88-vdW": [0.1, 2.5, 4.2], "RPBE": [3.4, 5.3, 6.6], "range": [5.1, 4.3, 3.6], "range_without_RPBE": [1.8, 1.5, 1.2]}}, "from_the_gas": {"about": "Of an ideal gas that is trapped at every collision, and then either leaves or takes this step, on 15 sites a nm². It assumes a free way to where the path begins, which may be a ready hole in the layer, so the real chance may be orders of magnitude lower.", "collisions_per_site_and_s_at_10_Pa": [12000.0, 11000.0, 10000.0], "log10_chance_per_collision_if_the_way_in_is_free": {"rev-vdW-DF2": [-9.0, -8.2, -7.5], "r²SCAN+rVV10": [-7.2, -6.7, -6.3], "optB88-vdW": [-8.9, -8.1, -7.4], "RPBE": [-23.9, -20.5, -18.0], "range": [16.7, 13.8, 11.7], "range_without_RPBE": [1.8, 1.5, 1.2]}}}, "in_rev-vdW-DF2": {"apart": {"CH3CH2OH*": "it lies clear of the slab", "CH3CH2O*": "O to 3 Mo", "H*": "H to 3 Mo"}, "along_the_path": {"before": {"eV_against_the_top_on_the_structures_mesh": -0.17, "parting_O8–H9_Å": 0.99, "bonded": "O to 1 Mo"}, "top": {"eV_against_the_top_on_the_structures_mesh": 0.0, "parting_O8–H9_Å": 1.21, "bonded": "O to 2 Mo; H to 1 Mo"}, "after": {"eV_against_the_top_on_the_structures_mesh": -1.29, "parting_O8–H9_Å": 2.65, "bonded": "O to 3 Mo; H to 3 Mo"}}, "at_the_top": {"bonds_to_the_slab_Å": {"O8–Mo(s)": [2.24, 2.35], "H9–Mo(s)": [2.17]}, "own_bonds_Å": {"C1–H2": 1.1, "C1–H3": 1.1, "C1–H4": 1.1, "C1–C5": 1.51, "C5–H6": 1.1, "C5–H7": 1.1, "C5–O8": 1.46, "O8–H9": 1.21}, "bader_charge_e": -0.34, "bader_charges_e": {"C1": 0.03, "H2": 0.01, "H3": 0.01, "H4": 0.02, "C5": 0.43, "H6": 0.03, "H7": 0.03, "O8": -1.07, "H9": 0.18}, "work_function_eV": {"the_layer_alone": 4.63, "with_it": 4.16}, "wavenumbers_cm-1": "1127i 90 119 145 177 214 283 342 445 778 798 824 989 1066 1120 1258 1275 1344 1364 1428 1436 1449 2933 2953 2974 3019 3045", "to_the_nearest_spectators_Å": ["H4–Cl(l) 2.84", "O8–Cl(l) 2.89", "O8–Cl(l) 2.97"], "structure_Å": "C1 0.00 0.00 3.54; H2 0.03 -0.04 4.64; H3 -1.04 0.20 3.23; H4 0.63 0.84 3.21; C5 0.50 -1.32 3.00; H6 1.55 -1.50 3.29; H7 -0.11 -2.16 3.37; O8 0.46 -1.38 1.54; H9 1.07 -2.31 1.07; Mo(s) -0.94 -0.81 -0.11; Mo(s) 1.72 -0.82 -0.37; Cl(l) 1.17 3.23 1.76; Cl(l) -2.40 -1.70 1.73; Cl(l) 2.85 0.39 1.59"}}, "notes": ["CH3CH2OH* is bound differently on the clean face (O to 2 Mo), so the two faces' values are of unlike states.", "In RPBE the reactant lies above the free molecule at this structure, so barriers and rates from that state mean little there."], "run_times": ["a search for a fragment's layers with the learned potential PET-MAD (80 atoms): 1,005 s on 16 vCPUs (AMD EPYC).", "anneals by molecular dynamics, and relaxations with a learned potential, and not DFT (74 atoms): 76 s on one shared H100.", "relaxations with a learned potential, and not DFT (74 atoms): 2 s on one shared H100.", "rev-vdW-DF2 relaxation of a slab in our DFT code, 5 runs (74 atoms): 46 to 352 s each on 16 vCPUs (AMD EPYC, Intel Xeon).", "rev-vdW-DF2 single point on a slab in our DFT code, with a search for lower electronic states, 4 runs (74 to 83 atoms): 24 to 747 s each on 16 vCPUs (AMD EPYC, Intel Xeon).", "a search for a fragment's poses with the learned potential PET-MAD (73 atoms): 307 s on 16 vCPUs (AMD EPYC).", "a search for a step's saddles with the learned potential PET-MAD, 2 runs (73 to 83 atoms): 911 to 2,349 s each on 16 vCPUs (AMD EPYC, Intel Xeon).", "a search for a fragment's poses among spectators with the learned potential PET-MAD (83 atoms): 299 s on 16 vCPUs (Intel Xeon).", "rev-vdW-DF2 search for a saddle and its ends in our DFT code, with the learned potential PET-MAD choosing the steps (83 atoms): 1,810 s on 16 vCPUs (Intel Xeon).", "r²SCAN+rVV10 single point on a slab in our DFT code, with a search for lower electronic states, 2 runs (74 to 83 atoms): 152 to 370 s each on 16 vCPUs (AMD EPYC, Intel Xeon).", "optB88-vdW single point on a slab in our DFT code, with a search for lower electronic states, 2 runs (74 to 83 atoms): 42 to 65 s each on 16 vCPUs (AMD EPYC).", "RPBE single point on a slab in our DFT code, with a search for lower electronic states, 2 runs (74 to 83 atoms): 41 to 135 s each on 16 vCPUs (AMD EPYC, Intel Xeon).", "rev-vdW-DF2 force constants of an adsorbate by finite differences in our DFT code, 2 runs (83 atoms): 451 to 536 s each on 16 vCPUs (AMD EPYC, Intel Xeon)."]}